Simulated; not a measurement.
{"formula": "RbSmCdCl6", "space_group": "P-31c", "property": "effective masses", "method": {"name": "r²SCAN+rVV10 without spin–orbit coupling or phonons, as the bare bands' conductivity masses, averaged over each edge's carriers at 300 K", "program": "Our DFT code and BoltzTraP2 26.3.1"}, "notes": ["A carrier's mass is the harmonic mean over directions.", "The distance to the next band is the least at one k-point, among the states within 0.1 eV of the edge.", "Real 4f levels, which are left out, can lie within the gap, and then take the place of a band edge.", "Spin–orbit coupling splits a degenerate valence top, and can make the holes' density-of-states mass lighter.", "The remaining notes are on the crystal's structure and ground state.", "Sm is calculated as trivalent, with its 4f electrons held in the core, so their moment and levels are left out. Its PAW file is pslibrary's, regenerated with an added f projector that was set by agreement with VASP.", "Sm's empty 4f level may really lie below the conduction band, and narrow the gap.", "The gap in r²SCAN+rVV10 is usually too narrow, unless a real 4f level lies inside it."], "caution": "Some of these results are doubtful; see the notes after them.", "structure": {"cell": {"a": 6.957, "c": 13.75}, "sites": [["Rb", "2b", 0, 0, 0], ["Sm", "2c", "1/3", "2/3", 0.25], ["Cd", "2d", "2/3", "1/3", 0.25], ["Cl", "12i", 0.0075, 0.3806, 0.6382]], "relaxed_in": "r²SCAN+rVV10", "starting_structure": "a calculated one from the Alexandria database"}, "values": {"electron_mass_mₑ": 1.2, "electron_masses_by_direction_mₑ": {"in the ab plane": 0.81, "along c": 7.1}, "electron_density_of_states_mass_mₑ": 1.3, "effective_density_of_conduction_states_at_300_K_per_cm3": 3.8e+19, "conduction_bottom_at": "Γ", "distance_to_the_next_conduction_band_eV": 0.0, "hole_mass_mₑ": 14, "hole_masses_by_direction_mₑ": {"in the ab plane": 11, "along c": 29}, "hole_density_of_states_mass_mₑ": 14, "effective_density_of_valence_states_at_300_K_per_cm3": 1.3e+21, "valence_top_at": "Γ", "distance_to_the_next_valence_band_eV": 0.0}, "ground_state": {"method": "r²SCAN+rVV10", "program": "our DFT code", "energy_above_hull_meV_per_atom": 55, "magnetic_order_without_4f_moments": "none"}, "notes_on_the_results": {"notes": ["Two bands meet at the valence top, to within 5 meV."], "on_the_method": {"known_error": "We have no test on bands as narrow as its holes', whose masses depend strongly on the functional, and whose real carriers often hop as small polarons."}}, "run_times": {"this_property": ["Our DFT code, r²SCAN+rVV10 single point with band energies, 5 runs (18 atoms, 32 k-points): from 9 s (bands at 71 k-points) to 26 s (bands at 320 k-points) on 16 vCPUs, summing to 83 s.", "BoltzTraP2, band interpolation and Boltzmann transport (18 atoms, 17 bands, 109 irreducible k-points): 5 s on 4 vCPUs (Intel Xeon).", "Together these used 22 vCPU-minutes."]}}